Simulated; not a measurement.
{"material": "amorphous Nb₄₆Hf₃₃Ti₂₁ oxide", "family": "optical oxide films and glasses", "design": {"base": "Nb", "second": "Ti", "second_percent": 21, "third": "Hf", "third_percent": 33, "fourth": null, "fourth_percent": 0}, "nominal_atomic_percent": {"Hf": 10.22, "Nb": 14.24, "O": 69.04, "Ti": 6.5}, "method": "One cell of this glass, which learned potentials quenched from the melt and DFT then relaxed. One cell's values scatter about the glass's. Springs kept the hot anions from pairing. So fast a quench leaves more disorder than a real glass has, and the composition may really crystallise or unmix. VASP then calculated the cells in r²SCAN+rVV10 at one k-point, without spin. A cell counts as relaxed if no force is over 0.15 eV/Å. A learned potential proposes how the ions follow a strain or a field, and directions in which it slides are pinned. That can leave one cell's modulus a fifth too high. The moduli are Voigt's averages, an upper bound. Neighbours are counted within 1.32 times the cation's usual distance to its three nearest anions, and their means are over the cations. The mean bond length averages each kind of bond's median. The formation energy is from the elements' crystals and molecules, whose runs had their own cutoff and k-meshes, with no correction. The electrons' responses are plain r²SCAN's. The spectrum is of independent electrons on a finer mesh, with the empty bands raised by HSE06's shift. Tauc's line is fitted where α is 30,000 to 200,000 per cm, and no gap is given where it ends well below the cells' lowest transitions. The index is at 633 nm, from ε∞ in a finite field, with that spectrum's dispersion.", "check_against_measurements": {"summary": "Against measurements on dense films and bulk glasses of oxides and oxynitrides, this method's mean error, and its root-mean-square error in a change, were: density 1% low and 5% (45 cases); Young's modulus 18% low and 21% (29 cases); index 1% high and 3% (34 cases); dielectric constant κ 3% low and 37% (76 cases); Tauc gap 13% low and 23% (31 cases, and 1 with no value). Over amorphous materials of all sorts, they were 1% high and 2% for 50 bond lengths, and 1% high and 13% for 53 coordination numbers. No formation energy or thermal conductivity was compared.", "properties": {"density": {"bar": "met", "least_change_taken_as_resolved": "12%"}, "Young's modulus": {"bar": "missed, with an error in a change of 21% (23% among films), against a bar of 11% and 64% for predicting no change", "least_change_taken_as_resolved": "26%"}, "refractive index": {"bar": "missed, with an error in a change of 4.1% among films, against a bar of 3.5% and 19% for predicting no change", "least_change_taken_as_resolved": "7%"}, "dielectric constant κ": {"bar": "missed, with an error in a change of 37% (45% among films), against a bar of 15% and 90% for predicting no change", "least_change_taken_as_resolved": "57%"}, "Tauc gap": {"bar": "missed, with an error in a change of 23%, against a bar of 9% and 39% for predicting no change", "least_change_taken_as_resolved": "26%"}, "mean bond length": {"bar": "missed, with an error in a change of 2.7% among films, against a bar of 2% and 22% for predicting no change", "least_change_taken_as_resolved": "4%"}, "mean coordination number": {"bar": "missed, with an error in a change of 13% (15% among films), against a bar of 10% and 69% for predicting no change", "least_change_taken_as_resolved": "17%"}}}, "atoms_in_the_cell": {"Hf": 10, "Nb": 14, "O": 69, "Ti": 7}, "density_g_per_cm3": 6.053, "youngs_modulus_gpa": 118.087, "mean_coordination": 6.258, "mean_bond_length_angstrom": 2.029, "formation_energy_ev_per_atom": -3.215, "static_dielectric_constant": 22.122, "refractive_index": 2.264, "tauc_gap_ev": 4.112, "bulk_modulus_gpa": 93.094, "shear_modulus_gpa": 45.82, "electronic_dielectric_constant": 4.875, "hse06_gap_between_levels_at_gamma_ev": 4.054, "failures": [], "structure_from_the_learned_potential": {"cubic_cell_side_angstrom": 10.765, "positions_angstrom": {"Hf": [[3.262, 2.429, 10.745], [3.734, 3.652, 6.582], [8.989, 4.63, 3.556], [5.943, 2.625, 8.887], [1.7, 10.052, 4.652], [3.366, 7.369, 4.464], [10.18, 7.26, 9.047], [0.874, 4.251, 9.077], [5.545, 7.064, 1.941], [2.558, 8.954, 1.559]], "Nb": [[4.326, 10.729, 6.398], [6.121, 5.948, 5.669], [5.85, 3.181, 2.151], [10.33, 1.826, 4.796], [9.879, 7.59, 5.486], [1.334, 4.929, 4.422], [0.282, 10.575, 0.081], [2.119, 5.381, 1.268], [8.187, 5.417, 10.615], [0.372, 2.73, 1.71], [3.193, 1.747, 3.162], [0.921, 1.595, 7.607], [4.886, 5.399, 9.963], [7.566, 8.747, 10.548]], "O": [[5.556, 4.079, 5.742], [8.441, 1.976, 5.384], [9.041, 10.049, 10.712], [2.692, 5.812, 3.134], [3.912, 10.015, 8.354], [10.668, 0.208, 4.078], [0.49, 0.219, 8.869], [7.243, 3.279, 3.586], [4.691, 4.15, 8.379], [2.056, 8.156, 7.567], [10.375, 2.896, 8.15], [5.954, 5.03, 2.211], [0.285, 8.967, 5.649], [4.062, 6.045, 0.855], [2.663, 3.355, 1.809], [1.667, 7.103, 0.965], [3.46, 9.181, 5.397], [4.341, 1.841, 7.214], [7.765, 5.438, 4.972], [6.641, 10.527, 0.157], [6.397, 6.571, 10.646], [2.806, 4.512, 10.258], [10.444, 4.035, 4.942], [4.393, 8.858, 0.442], [0.543, 9.594, 1.538], [8.611, 4.781, 1.498], [6.886, 4.415, 9.598], [5.494, 6.907, 4.152], [7.074, 8.287, 1.563], [2.365, 10.105, 10.471], [2.09, 2.427, 8.942], [4.068, 8.141, 2.699], [8.217, 8.43, 5.73], [4.898, 2.63, 3.747], [8.954, 7.207, 0.038], [6.941, 2.55, 7.14], [3.237, 0.914, 4.898], [10.105, 0.819, 6.615], [2.757, 3.81, 4.787], [5.643, 9.422, 6.595], [4.733, 1.262, 9.8], [1.244, 2.171, 3.351], [0.468, 8.793, 9.658], [10.006, 6.721, 7.09], [6.581, 6.869, 7.165], [9.935, 6.457, 3.957], [9.621, 5.183, 9.432], [2.664, 10.711, 2.73], [0.536, 4.7, 2.59], [9.654, 2.654, 2.981], [7.774, 10.623, 7.473], [2.09, 10.763, 6.941], [3.973, 6.588, 8.86], [1.482, 1.44, 0.685], [1.808, 8.42, 3.542], [1.592, 6.46, 5.45], [5.812, 0.826, 5.338], [1.194, 2.183, 5.852], [6.167, 8.921, 9.181], [2.101, 4.556, 7.375], [4.381, 1.6, 1.622], [9.889, 1.481, 0.645], [7.87, 1.784, 9.318], [8.439, 8.304, 8.679], [1.192, 6.217, 8.935], [0.584, 4.106, 0.337], [3.999, 6.114, 6.171], [5.035, 3.561, 0.168], [7.183, 2.202, 1.217]], "Ti": [[7.206, 8.765, 7.267], [1.995, 9.663, 8.563], [6.556, 2.431, 5.19], [2.62, 6.461, 7.596], [8.058, 1.026, 0.175], [4.896, 10.048, 9.988], [8.478, 1.411, 7.38]]}}, "structure_relaxed_by_dft": {"cubic_cell_side_angstrom": 10.747, "positions_angstrom": {"Hf": [[3.338, 2.396, 10.708], [3.876, 3.404, 6.624], [8.863, 4.694, 3.58], [6.229, 2.687, 9.125], [1.581, 9.894, 4.552], [3.37, 7.277, 4.393], [10.12, 7.188, 8.909], [0.822, 4.17, 9.077], [5.628, 7.072, 1.936], [2.555, 8.864, 1.516]], "Nb": [[3.996, 10.71, 6.425], [6.114, 6.088, 5.731], [5.782, 3.194, 2.137], [10.323, 1.908, 4.8], [9.54, 7.51, 5.329], [1.517, 4.563, 4.448], [0.339, 10.571, 0.092], [2.254, 5.3, 1.311], [8.217, 5.491, 10.689], [0.278, 2.763, 1.744], [3.235, 1.619, 3.042], [1.147, 1.567, 7.545], [4.886, 5.394, 9.898], [7.531, 8.74, 10.47]], "O": [[5.666, 4.162, 5.824], [8.41, 1.973, 5.434], [9.04, 10.026, 10.676], [2.825, 5.677, 3.184], [3.718, 9.942, 8.307], [0.015, 0.36, 3.957], [0.482, 0.221, 8.808], [7.154, 3.417, 3.7], [4.765, 3.925, 8.401], [1.947, 8.016, 7.468], [10.368, 2.814, 8.091], [6.175, 5.057, 2.108], [0.039, 8.817, 5.342], [4.173, 6.036, 0.847], [3.298, 3.427, 1.89], [1.758, 6.994, 0.927], [3.406, 9.097, 5.369], [3.133, 1.662, 7.314], [7.834, 5.581, 5.164], [6.625, 10.532, 0.13], [6.429, 6.681, 10.587], [2.905, 4.484, 10.26], [10.353, 4.121, 4.858], [4.358, 8.884, 0.366], [0.495, 9.497, 1.491], [8.807, 4.707, 1.48], [6.919, 4.551, 9.6], [5.543, 6.909, 4.112], [7.125, 8.329, 1.544], [2.28, 10.113, 10.452], [1.846, 2.376, 9.245], [4.087, 8.101, 2.646], [7.986, 8.53, 5.662], [5.069, 2.231, 3.663], [8.99, 7.243, 0.008], [7.161, 2.721, 7.312], [3.107, 0.81, 4.814], [10.213, 0.868, 6.523], [3.125, 3.672, 4.774], [5.64, 9.826, 6.511], [4.765, 1.305, 9.587], [1.35, 2.425, 3.352], [0.439, 8.723, 9.583], [9.881, 6.707, 6.964], [6.436, 7.086, 7.195], [9.607, 6.578, 3.685], [9.595, 5.153, 9.444], [2.581, 10.57, 2.705], [0.719, 4.671, 2.611], [9.573, 2.683, 3.004], [7.928, 10.717, 7.557], [1.792, 10.487, 6.743], [3.956, 6.445, 8.739], [1.583, 1.525, 0.957], [1.799, 8.244, 3.47], [1.641, 6.15, 5.436], [5.193, 1.622, 6.135], [1.114, 2.495, 5.821], [6.107, 9.026, 9.08], [2.22, 4.361, 7.424], [4.338, 1.299, 1.47], [9.925, 1.432, 0.722], [8.066, 1.793, 9.468], [8.374, 8.294, 8.641], [1.146, 6.123, 8.806], [0.696, 4.083, 0.382], [4.036, 6.158, 6.129], [5.16, 3.493, 0.14], [7.141, 2.196, 1.301]], "Ti": [[7.139, 9.006, 7.249], [1.819, 9.509, 8.483], [6.587, 2.603, 5.345], [2.541, 6.308, 7.425], [8.082, 0.948, 0.302], [4.833, 10.083, 9.908], [8.69, 1.552, 7.45]]}}, "run_times": ["melt and quench on the learned potential PET-MAD-S 1.6 (with VASP's single points, to correct its pressure), 6 runs (97 to 100 atoms): 5,981 to 18,833 s each on 4 vCPUs (AMD EPYC).", "r²SCAN+rVV10 relaxation in VASP, 6 runs (97 to 100 atoms): 315 to 3,572 s each on 16 vCPUs (AMD EPYC, Intel Xeon).", "r²SCAN response to a field in VASP, 4 runs (97 to 100 atoms): 1,879 to 3,995 s each on 16 vCPUs (AMD EPYC, Intel Xeon).", "r²SCAN+rVV10 force constants in VASP, 4 runs (97 to 100 atoms): 872 to 1,062 s each on 16 vCPUs (AMD EPYC).", "r²SCAN+rVV10 elastic constants in VASP, 6 runs (97 to 100 atoms): 962 to 2,065 s each on 16 vCPUs (AMD EPYC, Intel Xeon).", "HSE06 levels in VASP, 4 runs (97 to 100 atoms): 271 to 366 s each on 16 vCPUs (AMD EPYC, Intel Xeon).", "r²SCAN optical spectrum in VASP, 4 runs (97 to 100 atoms): 655 to 792 s each on 16 vCPUs (Intel Xeon).", "r²SCAN response to a field in VASP (again, by damped steps, as the Born charges had missed their sum rule) (97 atoms): 6,928 s on 16 vCPUs (AMD EPYC)."]}